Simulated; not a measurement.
{"formula": "BaAgBiS3", "space_group": "P2_1/m", "property": "electronic permittivity and Born charges", "method": {"name": "HSE06 perturbation theory, with the ions held, on the structure from r²SCAN+rVV10", "program": "dft", "known_error": "In our tests of HSE06 on 19 crystals without moments, the electronic permittivity was typically 2% from the measured one, and at worst 35% too low."}, "notes": ["The indices and the reflectance, at normal incidence, hold well below the gap and above the vibrations, and the polarisability is by Clausius and Mossotti's relation. A single permittivity is a mean over directions, and the single index and the reflectance follow from the mean electronic permittivity. The principal indices are listed lowest first, and the birefringence is their spread.", "Tensors have x along a and y in the plane of a and b, and a Born tensor is that of the atom at its site's listed position, with a row for each direction of the field. An element's sites are numbered in the structure's order.", "The structure's stability wasn't tested in HSE06.", "The values leave out spin–orbit coupling.", "The remaining notes are on the crystal's structure and ground state.", "r²SCAN+rVV10 puts Cu's and Ag's filled d levels too high, so such a compound's gap is typically 0.6 to 1.1 eV too narrow, and can close.", "With spin–orbit coupling a gap in r²SCAN+rVV10 is usually too narrow, so it needn't be nearer the real one than the gap without."], "caution": "Some of these results are doubtful; see the notes after them.", "values": {"electronic_permittivity": 7.11, "refractive_index": 2.67, "principal_refractive_indices": [2.443, 2.712, 2.831], "birefringence": 0.389, "reflectance_below_the_gap": 0.207, "electronic_polarisability_Å3_per_formula_unit": 24.8, "electronic_permittivity_tensor": [[6.29, 0, 0.58], [0, 8.02, 0], [0.58, 0, 7.03]], "born_charges_e": [{"site": "Ag", "mean": 0.8, "tensor": [[0.74, 0, 0.18], [0, 0.99, 0], [0.36, 0, 0.66]]}, {"site": "Ba", "mean": 3.06, "tensor": [[3.24, 0, -0.68], [0, 2.73, 0], [-0.69, 0, 3.22]]}, {"site": "Bi", "mean": 4.92, "tensor": [[3.37, 0, 1.51], [0, 6.49, 0], [1.07, 0, 4.91]]}, {"site": "S1", "mean": -3.02, "tensor": [[-2.9, 0, -0.19], [0, -3.99, 0], [-0.3, 0, -2.16]]}, {"site": "S2", "mean": -3.13, "tensor": [[-2.83, 0, -0.44], [0, -3.86, 0], [-0.16, 0, -2.68]]}, {"site": "S3", "mean": -2.64, "tensor": [[-1.63, 0, -0.38], [0, -2.34, 0], [-0.28, 0, -3.95]]}]}, "structure": {"cell": {"a": 8.448, "b": 4.158, "c": 9.164, "beta": 105.39}, "sites": [["Ag", "2e", 0.0899, 0.25, 0.0905], ["Ba", "2e", 0.2024, 0.25, 0.7476], ["Bi", "2e", 0.6761, 0.25, 0.6563], ["S", "2e", 0.103, 0.25, 0.3761], ["S", "2e", 0.554, 0.25, 0.3436], ["S", "2e", 0.7582, 0.25, 0.9818]], "relaxed_in": "r²SCAN+rVV10", "starting_structure": "a calculated one from the Alexandria database"}, "ground_state": {"method": "r²SCAN+rVV10", "program": "dft", "energy_above_hull_meV_per_atom": 22, "magnetic_order": "none"}, "notes_on_the_results": {"notes": ["Those differ slightly, which adds to the error of any difference between the runs, and can by itself fail a check.", "The field's k-mesh was a little too coarse. So HSE06's response is corrected by two thirds of the change that r²SCAN shows from that mesh to a converged one, since HSE06's electronic permittivity changed by about that share in our tests. Uncorrected, the mean electronic permittivity is 6.95.", "Where the gap without exact exchange is narrow or closed, as it is here, HSE06's electronic permittivity can be far off. In our test on PbS, as HSE06 relaxed it, it was 24% too low."]}, "run_times": {"this_property": ["HSE06 single point (12 atoms, 24 k-points): 18 s on 16 vCPUs (Intel Xeon).", "HSE06 DFPT permittivity and Born charges with their ground state (12 atoms, 24 k-points): 11 min on 32 vCPUs (Intel Xeon).", "r²SCAN DFPT permittivity and Born charges with their ground state (12 atoms, 24 k-points): 58 s on 16 vCPUs (Intel Xeon).", "r²SCAN DFPT permittivity and Born charges with their ground state (12 atoms, 72 k-points, further k-points of its own for the field's response): 42 s on 16 vCPUs (AMD EPYC).", "Together these used 6.2 vCPU-hours."]}}